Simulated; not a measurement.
{"material": "amorphous Zr₀.₈Sc₀.₂O₁.₉ on Ge", "family": "amorphous insulators on silicon, germanium and other cubic channels", "design": {"channel": "Ge", "host": "Zr", "guest": "Sc", "share": 0.2, "nitrogen": 0}, "what": "one periodic stack of amorphous Zr₀.₈Sc₀.₂O₁.₉ and Ge(001), with two interfaces", "formula": "Sc8Zr32Ge88O92", "method": "A stack is periodic, with two abrupt interfaces on Ge(001), and has no native oxide, interlayer, hydrogen or fixed charge. The insulator has just enough extra anions to take the electrons of the faces' cut bonds. The insulator was melted and quenched between the faces by the learned potential PET-MAD, with every mass set to 25 u, under restraints that keep the channel whole, its back bonds free of anions, the anions apart and the film unpolarised. Then r²SCAN relaxed it for up to about eight steps at one k-point, with the channel's inner planes held, and lined up the two sides by the potentials at their atoms. The insulator's edges are medians over 6 cells of the glass alone, which PET-MAD quenched and r²SCAN relaxed. They are from PBE0 with 1/ε∞ of exact exchange, in one snapshot of PET-MAD's zero-point and 300 K vibrations. The channel's edges are HSE06's at r²SCAN's lattice, with the valence edge raised as spin–orbit coupling raises r²SCAN's. The code is our DFT code, but for the channel's lattice and spin–orbit shift and the glass's ε∞, which are VASP's.", "check_against_measurements": {"summary": "This method failed its check, against internal photoemission from one group on 12 channels and photoemission from seven groups on silicon. Between channels, a change in the insulator's conduction edge over the channel's valence edge was 0.68 eV off (root mean square), where 0.5 was allowed and predicting no change gives 0.70. A change of insulator was 0.69 eV off for electrons, against 0.64, and 0.87 for holes, against 0.92. Without silica, both were about twice as far off as predicting no change. Against internal photoemission, the conduction edges of insulators other than silica lay 0.5 eV too low on silicon, on average, and 0.5 eV too high on germanium. Barriers for holes were 0.7 eV too high on average, and Al₂O₃'s and HfO₂'s on silicon 0.9 to 2.3 eV too high. Nine of the alloy channels weren't compared, SiGe among them. The channel's gap, which the barrier for electrons subtracts, is unchecked, as are the density, the permittivity and the bonds.", "properties": {}}, "caveats": ["The potential feels no long-range field, and it sets where the ions near the interface end up, and so the interface's dipole. Melting eight pairs again in r²SCAN moved their mean barriers by up to 0.7 eV, and the standard errors leave that out.", "A stack has a gap if r²SCAN gives it over 0.3 eV at its one k-point. The others are averaged in, and the mean is unsound if they are the majority.", "By our own rule, a cell is partly crystallised if its cations' strongest Bragg peak is over half a perfect crystal's. Glassy ones have 0.15 to 0.4 of it, and some lie between.", "The hybrid's gaps of these glasses can miss those of real films by about 2 eV either way. Silica's is 9.9 eV against a measured 8.9 (Afanas'ev and Stesmans, 2000)."], "this_stack": {"electron_barrier_ev": 2.276, "hole_barrier_ev": 2.83, "r2scan_gap_at_one_k_point_ev": 0.821}, "mean_of_all_stacks": {"electron_barrier_ev": 2.372, "hole_barrier_ev": 2.735, "percent_with_a_gap": 100.0}, "partly_crystallised": false, "strongest_bragg_peak_of_the_cations": 0.281, "mean_atom_of_the_channel_faces": {"bonds_to_insulator_anions": 2.0, "bonds_to_insulator_cations": 0.0, "bonds_along_the_face": 0.0, "share_with_under_four_bonds": 0.0}, "largest_force_left_ev_angstrom": 0.059, "quench_ps": 13.8, "structure_from_learned_potential": {"lattice_angstrom": [[11.361, 0.0, 0.0], [0.0, 11.361, 0.0], [0.0, 0.0, 30.964]], "sites_fractional": [["Ge", 0.9819, 0.9631, 0.4669], ["Ge", 0.2519, 0.2793, 0.4567], ["Ge", 0.9801, 0.483, 0.4665], ["Ge", 0.2655, 0.7551, 0.4599], ["Ge", 0.4664, 0.9764, 0.4628], ["Ge", 0.774, 0.2643, 0.4596], ["Ge", 0.4783, 0.4702, 0.4637], ["Ge", 0.7517, 0.7774, 0.4528], ["Ge", 0.1192, 0.3904, 0.4119], ["Ge", 0.3633, 0.124, 0.4169], ["Ge", 0.1208, 0.864, 0.4156], ["Ge", 0.3832, 0.6221, 0.4153], ["Ge", 0.6219, 0.3672, 0.4161], ["Ge", 0.8861, 0.1194, 0.4173], ["Ge", 0.6156, 0.8919, 0.4107], ["Ge", 0.8706, 0.6224, 0.4172], ["Ge", 0.0021, 0.2501, 0.3688], ["Ge", 0.2429, 0.9975, 0.3695], ["Ge", 0.996, 0.7438, 0.3687], ["Ge", 0.253, 0.5068, 0.3675], ["Ge", 0.4959, 0.2436, 0.3695], ["Ge", 0.7538, 0.0081, 0.3679], ["Ge", 0.5016, 0.75, 0.3678], ["Ge", 0.7457, 0.4978, 0.3697], ["Ge", 0.125, 0.125, 0.321], ["Ge", 0.375, 0.375, 0.321], ["Ge", 0.125, 0.625, 0.321], ["Ge", 0.375, 0.875, 0.321], ["Ge", 0.625, 0.125, 0.321], ["Ge", 0.875, 0.375, 0.321], ["Ge", 0.625, 0.625, 0.321], ["Ge", 0.875, 0.875, 0.321], ["Ge", 0.0, 0.0, 0.2752], ["Ge", 0.25, 0.25, 0.2752], ["Ge", 0.0, 0.5, 0.2752], ["Ge", 0.25, 0.75, 0.2752], ["Ge", 0.5, 0.0, 0.2752], ["Ge", 0.75, 0.25, 0.2752], ["Ge", 0.5, 0.5, 0.2752], ["Ge", 0.75, 0.75, 0.2752], ["Ge", 0.125, 0.375, 0.2293], ["Ge", 0.375, 0.125, 0.2293], ["Ge", 0.125, 0.875, 0.2293], ["Ge", 0.375, 0.625, 0.2293], ["Ge", 0.625, 0.375, 0.2293], ["Ge", 0.875, 0.125, 0.2293], ["Ge", 0.625, 0.875, 0.2293], ["Ge", 0.875, 0.625, 0.2293], ["Ge", 0.0, 0.25, 0.1835], ["Ge", 0.25, 0.0, 0.1835], ["Ge", 0.0, 0.75, 0.1835], ["Ge", 0.25, 0.5, 0.1835], ["Ge", 0.5, 0.25, 0.1835], ["Ge", 0.75, 0.0, 0.1835], ["Ge", 0.5, 0.75, 0.1835], ["Ge", 0.75, 0.5, 0.1835], ["Ge", 0.125, 0.125, 0.1376], ["Ge", 0.375, 0.375, 0.1376], ["Ge", 0.125, 0.625, 0.1376], ["Ge", 0.375, 0.875, 0.1376], ["Ge", 0.625, 0.125, 0.1376], ["Ge", 0.875, 0.375, 0.1376], ["Ge", 0.625, 0.625, 0.1376], ["Ge", 0.875, 0.875, 0.1376], ["Ge", 0.0044, 0.999, 0.0891], ["Ge", 0.2577, 0.2393, 0.0905], ["Ge", 0.0024, 0.5006, 0.0905], ["Ge", 0.2553, 0.7475, 0.0921], ["Ge", 0.5052, 0.9963, 0.09], ["Ge", 0.7537, 0.2472, 0.0915], ["Ge", 0.5091, 0.4949, 0.092], ["Ge", 0.7528, 0.7513, 0.0886], ["Ge", 0.1378, 0.3723, 0.0487], ["Ge", 0.3834, 0.1172, 0.042], ["Ge", 0.1374, 0.8756, 0.0447], ["Ge", 0.3916, 0.6247, 0.0488], ["Ge", 0.6314, 0.3719, 0.0449], ["Ge", 0.8805, 0.1288, 0.044], ["Ge", 0.6389, 0.8838, 0.0411], ["Ge", 0.8825, 0.6316, 0.0418], ["Ge", 0.9948, 0.2757, 0.0032], ["Ge", 0.2812, 0.9673, 0.9951], ["Ge", 0.049, 0.7243, 0.9976], ["Ge", 0.2542, 0.513, 0.0056], ["Ge", 0.5224, 0.2348, 0.9988], ["Ge", 0.7448, 0.0328, 0.9928], ["Ge", 0.5018, 0.7573, 0.0009], ["Ge", 0.776, 0.4807, 0.9995], ["O", 0.6294, 0.7181, 0.586], ["O", 0.5639, 0.5278, 0.7336], ["O", 0.503, 0.1625, 0.6111], ["Zr", 0.8675, 0.2304, 0.7259], ["O", 0.6023, 0.0229, 0.8041], ["O", 0.471, 0.0752, 0.7355], ["O", 0.008, 0.2408, 0.6882], ["O", 0.1897, 0.7077, 0.7652], ["Zr", 0.9227, 0.2814, 0.8248], ["O", 0.7971, 0.8888, 0.8452], ["O", 0.2191, 0.9854, 0.944], ["O", 0.649, 0.6358, 0.821], ["Zr", 0.8594, 0.0218, 0.8802], ["O", 0.7446, 0.1935, 0.6217], ["Zr", 0.9547, 0.7428, 0.6374], ["O", 0.3622, 0.3742, 0.4797], ["O", 0.1239, 0.8303, 0.6307], ["O", 0.5368, 0.5238, 0.8817], ["O", 0.6698, 0.2085, 0.7539], ["O", 0.807, 0.0785, 0.7016], ["O", 0.3095, 0.4841, 0.8511], ["O", 0.076, 0.4632, 0.9077], ["O", 0.3654, 0.865, 0.4789], ["O", 0.7918, 0.6134, 0.7293], ["O", 0.0959, 0.3212, 0.8328], ["Zr", 0.0939, 0.2478, 0.8977], ["O", 0.4679, 0.0167, 0.9151], ["Zr", 0.064, 0.971, 0.5805], ["O", 0.0725, 0.2134, 0.9604], ["O", 0.7505, 0.8766, 0.7595], ["O", 0.0411, 0.6093, 0.6015], ["Zr", 0.2717, 0.7789, 0.8176], ["O", 0.3886, 0.8528, 0.9776], ["O", 0.7412, 0.5171, 0.9444], ["O", 0.2146, 0.4257, 0.5728], ["O", 0.4094, 0.6602, 0.7944], ["O", 0.87, 0.3759, 0.4819], ["O", 0.3086, 0.7474, 0.8901], ["Zr", 0.8286, 0.2286, 0.5636], ["Zr", 0.4781, 0.5146, 0.8206], ["O", 0.0168, 0.1125, 0.8586], ["Sc", 0.4037, 0.0317, 0.7937], ["O", 0.5799, 0.4822, 0.6232], ["O", 0.7956, 0.8316, 0.6563], ["Sc", 0.6545, 0.0215, 0.7369], ["O", 0.9828, 0.8948, 0.8935], ["O", 0.2797, 0.0653, 0.6674], ["O", 0.8862, 0.6613, 0.7996], ["Zr", 0.1628, 0.2703, 0.5603], ["O", 0.2873, 0.525, 0.951], ["Zr", 0.8088, 0.0198, 0.6371], ["O", 0.4065, 0.3753, 0.779], ["O", 0.0208, 0.5244, 0.5197], ["Zr", 0.886, 0.7751, 0.7491], ["O", 0.3266, 0.7779, 0.6882], ["Zr", 0.5498, 0.3506, 0.7394], ["O", 0.5335, 0.8354, 0.7549], ["O", 0.4336, 0.8822, 0.8354], ["Zr", 0.9189, 0.5021, 0.5758], ["Zr", 0.7661, 0.8039, 0.5501], ["O", 0.9824, 0.9888, 0.6471], ["O", 0.2725, 0.914, 0.7709], ["Zr", 0.6396, 0.5472, 0.5642], ["O", 0.3182, 0.1888, 0.5532], ["Zr", 0.4548, 0.8514, 0.9046], ["O", 0.0516, 0.9913, 0.5159], ["Zr", 0.8993, 0.4689, 0.9068], ["O", 0.4935, 0.2684, 0.6832], ["Sc", 0.281, 0.2992, 0.8223], ["O", 0.8029, 0.6158, 0.5476], ["O", 0.9745, 0.3265, 0.572], ["Zr", 0.1788, 0.8266, 0.7212], ["Zr", 0.4072, 0.0535, 0.5669], ["O", 0.7015, 0.3743, 0.6875], ["Sc", 0.1863, 0.5901, 0.5577], ["O", 0.8988, 0.3896, 0.9787], ["O", 0.6157, 0.9928, 0.6724], ["O", 0.1152, 0.698, 0.8559], ["O", 0.7474, 0.398, 0.5768], ["O", 0.6256, 0.3954, 0.8029], ["Zr", 0.6083, 0.3066, 0.6334], ["O", 0.097, 0.7216, 0.9437], ["O", 0.1312, 0.6052, 0.0192], ["Zr", 0.6574, 0.635, 0.8974], ["O", 0.8585, 0.3697, 0.7686], ["O", 0.6087, 0.8002, 0.8784], ["Zr", 0.6097, 0.8366, 0.6366], ["O", 0.9309, 0.8287, 0.579], ["O", 0.8469, 0.6485, 0.889], ["O", 0.5049, 0.0252, 0.5147], ["O", 0.1023, 0.999, 0.7272], ["O", 0.2651, 0.2406, 0.8855], ["O", 0.451, 0.9238, 0.6211], ["Zr", 0.1031, 0.1012, 0.6719], ["Sc", 0.6308, 0.1982, 0.8181], ["Zr", 0.2976, 0.8172, 0.62], ["O", 0.248, 0.1387, 0.7954], ["O", 0.5523, 0.7163, 0.9486], ["O", 0.4607, 0.1933, 0.8385], ["O", 0.8335, 0.5879, 0.636], ["Sc", 0.4628, 0.7007, 0.7297], ["O", 0.1188, 0.1338, 0.6045], ["Sc", 0.1526, 0.8623, 0.9054], ["O", 0.9578, 0.1574, 0.7755], ["Zr", 0.4501, 0.0863, 0.6711], ["O", 0.7014, 0.934, 0.5889], ["O", 0.9976, 0.8652, 0.7914], ["Zr", 0.6955, 0.5587, 0.678], ["Zr", 0.6232, 0.8456, 0.8125], ["O", 0.6413, 0.1443, 0.9813], ["O", 0.8572, 0.8689, 0.4855], ["O", 0.5418, 0.5069, 0.5142], ["O", 0.5779, 0.6981, 0.6759], ["Zr", 0.7664, 0.5234, 0.7896], ["O", 0.9175, 0.2961, 0.8951], ["O", 0.1863, 0.9283, 0.8452], ["Zr", 0.1071, 0.0277, 0.7959], ["O", 0.7385, 0.198, 0.5093], ["O", 0.7988, 0.0111, 0.9404], ["O", 0.8449, 0.4503, 0.8446], ["Sc", 0.4219, 0.1776, 0.9022], ["O", 0.4647, 0.2819, 0.9502], ["O", 0.2082, 0.679, 0.5028], ["Zr", 0.9443, 0.7625, 0.8505], ["O", 0.313, 0.6742, 0.5902], ["O", 0.6656, 0.7538, 0.4993], ["O", 0.0096, 0.7591, 0.7013], ["O", 0.8968, 0.0719, 0.5783], ["O", 0.2556, 0.9471, 0.574], ["O", 0.7826, 0.1643, 0.846], ["Zr", 0.2155, 0.5739, 0.8955], ["O", 0.1445, 0.25, 0.4963]]}, "structure_after_r2scan": {"lattice_angstrom": [[11.361, 0.0, 0.0], [0.0, 11.361, 0.0], [0.0, 0.0, 30.964]], "sites_fractional": [["Ge", 0.9767, 0.9684, 0.4621], ["Ge", 0.2489, 0.2803, 0.4549], ["Ge", 0.978, 0.4816, 0.4642], ["Ge", 0.2616, 0.7549, 0.4579], ["Ge", 0.4632, 0.9752, 0.4616], ["Ge", 0.7699, 0.2653, 0.4563], ["Ge", 0.4745, 0.4704, 0.4609], ["Ge", 0.7521, 0.7792, 0.4504], ["Ge", 0.1188, 0.3908, 0.4104], ["Ge", 0.3613, 0.1238, 0.417], ["Ge", 0.1185, 0.8651, 0.4145], ["Ge", 0.3804, 0.6235, 0.4144], ["Ge", 0.6185, 0.3684, 0.4145], ["Ge", 0.882, 0.1226, 0.415], ["Ge", 0.6138, 0.8917, 0.4099], ["Ge", 0.8702, 0.6233, 0.4166], ["Ge", 0.0021, 0.2508, 0.3672], ["Ge", 0.2428, 0.9972, 0.3686], ["Ge", 0.9955, 0.7438, 0.3675], ["Ge", 0.2527, 0.507, 0.3661], ["Ge", 0.4941, 0.2425, 0.3685], ["Ge", 0.7521, 0.0071, 0.3665], ["Ge", 0.5008, 0.7492, 0.3667], ["Ge", 0.7455, 0.498, 0.3687], ["Ge", 0.125, 0.125, 0.321], ["Ge", 0.375, 0.375, 0.321], ["Ge", 0.125, 0.625, 0.321], ["Ge", 0.375, 0.875, 0.321], ["Ge", 0.625, 0.125, 0.321], ["Ge", 0.875, 0.375, 0.321], ["Ge", 0.625, 0.625, 0.321], ["Ge", 0.875, 0.875, 0.321], ["Ge", 0.0, 0.0, 0.2752], ["Ge", 0.25, 0.25, 0.2752], ["Ge", 0.0, 0.5, 0.2752], ["Ge", 0.25, 0.75, 0.2752], ["Ge", 0.5, 0.0, 0.2752], ["Ge", 0.75, 0.25, 0.2752], ["Ge", 0.5, 0.5, 0.2752], ["Ge", 0.75, 0.75, 0.2752], ["Ge", 0.125, 0.375, 0.2293], ["Ge", 0.375, 0.125, 0.2293], ["Ge", 0.125, 0.875, 0.2293], ["Ge", 0.375, 0.625, 0.2293], ["Ge", 0.625, 0.375, 0.2293], ["Ge", 0.875, 0.125, 0.2293], ["Ge", 0.625, 0.875, 0.2293], ["Ge", 0.875, 0.625, 0.2293], ["Ge", 0.0, 0.25, 0.1835], ["Ge", 0.25, 0.0, 0.1835], ["Ge", 0.0, 0.75, 0.1835], ["Ge", 0.25, 0.5, 0.1835], ["Ge", 0.5, 0.25, 0.1835], ["Ge", 0.75, 0.0, 0.1835], ["Ge", 0.5, 0.75, 0.1835], ["Ge", 0.75, 0.5, 0.1835], ["Ge", 0.125, 0.125, 0.1376], ["Ge", 0.375, 0.375, 0.1376], ["Ge", 0.125, 0.625, 0.1376], ["Ge", 0.375, 0.875, 0.1376], ["Ge", 0.625, 0.125, 0.1376], ["Ge", 0.875, 0.375, 0.1376], ["Ge", 0.625, 0.625, 0.1376], ["Ge", 0.875, 0.875, 0.1376], ["Ge", 0.0019, 0.9996, 0.0897], ["Ge", 0.2557, 0.2398, 0.0913], ["Ge", 0.0021, 0.5014, 0.091], ["Ge", 0.2523, 0.7493, 0.0919], ["Ge", 0.5016, 0.9978, 0.0901], ["Ge", 0.7533, 0.2454, 0.0923], ["Ge", 0.507, 0.4976, 0.0925], ["Ge", 0.7499, 0.7516, 0.0888], ["Ge", 0.1332, 0.3695, 0.0495], ["Ge", 0.3764, 0.1169, 0.0415], ["Ge", 0.1316, 0.8768, 0.0441], ["Ge", 0.3847, 0.6234, 0.0483], ["Ge", 0.6287, 0.3694, 0.0469], ["Ge", 0.8756, 0.1249, 0.0434], ["Ge", 0.6313, 0.8829, 0.041], ["Ge", 0.8796, 0.6299, 0.0422], ["Ge", 0.9942, 0.269, 0.004], ["Ge", 0.2674, 0.9727, 0.9924], ["Ge", 0.046, 0.7226, 0.9984], ["Ge", 0.247, 0.5095, 0.0064], ["Ge", 0.5195, 0.2341, 0.0014], ["Ge", 0.7354, 0.0308, 0.9926], ["Ge", 0.4842, 0.7655, 0.0022], ["Ge", 0.7763, 0.4727, 0.0036], ["O", 0.6239, 0.7165, 0.5828], ["O", 0.5363, 0.515, 0.7237], ["O", 0.4877, 0.1562, 0.6073], ["Zr", 0.8653, 0.215, 0.7283], ["O", 0.5899, 0.0148, 0.8032], ["O", 0.4658, 0.071, 0.7319], ["O", 0.0015, 0.2252, 0.6886], ["O", 0.1676, 0.6898, 0.7627], ["Zr", 0.9256, 0.2667, 0.8279], ["O", 0.7849, 0.8695, 0.8438], ["O", 0.203, 0.9932, 0.9408], ["O", 0.6323, 0.6368, 0.805], ["Zr", 0.8437, 0.0031, 0.8788], ["O", 0.7319, 0.1897, 0.6184], ["Zr", 0.9492, 0.7402, 0.637], ["O", 0.359, 0.3751, 0.4777], ["O", 0.1251, 0.8045, 0.6455], ["O", 0.5467, 0.5226, 0.8766], ["O", 0.6657, 0.1983, 0.7523], ["O", 0.8023, 0.0672, 0.7001], ["O", 0.3066, 0.4813, 0.8518], ["O", 0.0509, 0.4981, 0.9073], ["O", 0.359, 0.8666, 0.4774], ["O", 0.7815, 0.5927, 0.7304], ["O", 0.1016, 0.291, 0.8372], ["Zr", 0.0983, 0.1936, 0.8986], ["O", 0.4648, 0.01, 0.9106], ["Zr", 0.0508, 0.9767, 0.5741], ["O", 0.0752, 0.2056, 0.9625], ["O", 0.7342, 0.8606, 0.7574], ["O", 0.0352, 0.6095, 0.5987], ["Zr", 0.2532, 0.7588, 0.8142], ["O", 0.3739, 0.8582, 0.9757], ["O", 0.7319, 0.5082, 0.9497], ["O", 0.2106, 0.4217, 0.5713], ["O", 0.3929, 0.648, 0.7899], ["O", 0.8664, 0.3762, 0.478], ["O", 0.2975, 0.7395, 0.8907], ["Zr", 0.8182, 0.229, 0.5609], ["Zr", 0.4674, 0.507, 0.8176], ["O", 0.0054, 0.0843, 0.8579], ["Sc", 0.3998, 0.9948, 0.7853], ["O", 0.5736, 0.4789, 0.6202], ["O", 0.7889, 0.8294, 0.6502], ["Sc", 0.646, 0.0122, 0.7354], ["O", 0.9693, 0.8795, 0.8942], ["O", 0.2719, 0.0568, 0.6649], ["O", 0.8825, 0.6436, 0.8017], ["Zr", 0.1524, 0.2695, 0.5578], ["O", 0.2761, 0.5129, 0.9513], ["Zr", 0.8013, 0.0164, 0.6348], ["O", 0.398, 0.3637, 0.7778], ["O", 0.0162, 0.5218, 0.5178], ["Zr", 0.8739, 0.7601, 0.7523], ["O", 0.3247, 0.7656, 0.689], ["Zr", 0.5375, 0.3422, 0.7364], ["O", 0.5091, 0.8423, 0.7543], ["O", 0.4242, 0.8622, 0.8336], ["Zr", 0.913, 0.5015, 0.5743], ["Zr", 0.7655, 0.8024, 0.5481], ["O", 0.9782, 0.9749, 0.642], ["O", 0.2566, 0.8931, 0.7678], ["Zr", 0.6334, 0.5457, 0.5619], ["O", 0.2999, 0.1733, 0.548], ["Zr", 0.4459, 0.8446, 0.9014], ["O", 0.0443, 0.0058, 0.511], ["Zr", 0.8896, 0.4519, 0.9093], ["O", 0.4834, 0.2602, 0.6799], ["Sc", 0.2876, 0.2757, 0.8243], ["O", 0.7986, 0.6153, 0.5461], ["O", 0.966, 0.3246, 0.5693], ["Zr", 0.162, 0.8068, 0.7168], ["Zr", 0.3938, 0.045, 0.5649], ["O", 0.6898, 0.3673, 0.6845], ["Sc", 0.1795, 0.5863, 0.555], ["O", 0.8945, 0.3802, 0.9799], ["O", 0.6098, 0.9881, 0.6694], ["O", 0.1068, 0.6924, 0.8547], ["O", 0.742, 0.3979, 0.5732], ["O", 0.618, 0.3945, 0.797], ["Zr", 0.5972, 0.3029, 0.631], ["O", 0.0971, 0.7255, 0.9453], ["O", 0.1226, 0.5994, 0.0183], ["Zr", 0.6471, 0.6282, 0.9066], ["O", 0.8593, 0.3553, 0.7705], ["O", 0.5991, 0.7824, 0.8774], ["Zr", 0.6038, 0.8321, 0.6334], ["O", 0.9348, 0.8268, 0.5758], ["O", 0.8263, 0.6352, 0.8899], ["O", 0.498, 0.0209, 0.5143], ["O", 0.093, 0.9829, 0.7243], ["O", 0.2677, 0.2192, 0.8881], ["O", 0.4414, 0.9164, 0.6194], ["Zr", 0.0953, 0.0884, 0.6692], ["Sc", 0.6259, 0.1871, 0.8168], ["Zr", 0.2887, 0.808, 0.6216], ["O", 0.2539, 0.1158, 0.7962], ["O", 0.5364, 0.7151, 0.951], ["O", 0.4699, 0.2208, 0.8445], ["O", 0.8279, 0.5847, 0.6352], ["Sc", 0.4569, 0.6944, 0.7269], ["O", 0.1068, 0.1337, 0.6025], ["Sc", 0.144, 0.8571, 0.9036], ["O", 0.9585, 0.1425, 0.7766], ["Zr", 0.4427, 0.079, 0.6677], ["O", 0.6957, 0.9321, 0.5858], ["O", 0.9846, 0.855, 0.7924], ["Zr", 0.6879, 0.5505, 0.6774], ["Zr", 0.6114, 0.8237, 0.8104], ["O", 0.6315, 0.1407, 0.9797], ["O", 0.8576, 0.8715, 0.4822], ["O", 0.5384, 0.5082, 0.5112], ["O", 0.5805, 0.6994, 0.6756], ["Zr", 0.7634, 0.5074, 0.7914], ["O", 0.9374, 0.282, 0.8971], ["O", 0.1788, 0.9147, 0.8432], ["Zr", 0.1022, 0.0103, 0.7931], ["O", 0.7342, 0.1978, 0.5058], ["O", 0.7863, 0.0006, 0.9399], ["O", 0.835, 0.4276, 0.8473], ["Sc", 0.43, 0.1786, 0.905], ["O", 0.4579, 0.2859, 0.9543], ["O", 0.2034, 0.6794, 0.501], ["Zr", 0.9327, 0.7438, 0.8532], ["O", 0.3026, 0.6695, 0.5894], ["O", 0.6667, 0.7568, 0.4971], ["O", 0.9841, 0.7448, 0.7027], ["O", 0.8864, 0.0721, 0.5759], ["O", 0.2351, 0.9354, 0.5763], ["O", 0.7791, 0.1549, 0.8465], ["Zr", 0.2093, 0.5703, 0.8963], ["O", 0.1369, 0.2591, 0.4936]]}, "definitions": "The barrier for holes is the channel's valence edge less the insulator's, and that for electrons is the insulator's conduction edge less the channel's. By our own rule, the glass's valence edge passes over one filled level for every 20 anions, which in oxides usually puts it 0.2 to 0.7 eV under the highest, and with nitrogen can put it further. Its conduction edge passes over up to as many empty levels that are spread over fewer than ten atoms.", "run_times": ["r²SCAN and HSE06 on the channel's crystal in our DFT code (8 atoms): 44 s on 16 vCPUs (Intel Xeon).", "melt, quench and vibrations of the glass with PET-MAD, 6 runs (87 atoms): 1,671 to 1,768 s each on 4 vCPUs (AMD EPYC).", "r²SCAN relaxation of the glass in our DFT code, 6 runs (87 atoms): 64 to 250 s each on 16 vCPUs (AMD EPYC, Intel Xeon).", "levels of the glass in our DFT code, once with HSE06 and twice with dielectric-dependent PBE0, 6 runs (87 atoms): 143 to 413 s each on 16 vCPUs (AMD EPYC).", "melt and quench of the insulator on the channel with PET-MAD, 10 runs (220 atoms): 572 to 1,287 s each on 16 vCPUs (AMD EPYC, Intel Xeon).", "r²SCAN relaxation of the stack in our DFT code, 10 runs (220 atoms): 162 to 373 s each on 16 vCPUs (AMD EPYC, Intel Xeon)."]}